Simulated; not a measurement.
{"formula": "TiSeS", "space_group": "P3m1", "property": "orbital make-up of the electronic states", "method": {"name": "r²SCAN+rVV10, with Löwdin's projections of the states", "program": "our DFT code", "known_error": "In our tests on 61 crystals, our DFT code and VASP agreed within 0.05 eV on a centre and 1 point on a share nine times in ten, but another choice of orbitals often changes a share by 10 to 60% of itself, and typically moves a centre by 0.1 eV, or by 0.3 for an early metal's d and 0.7 for a metal's p."}, "notes": ["Our DFT code projects the states on free atoms' orbitals, made orthogonal by Löwdin's method, and our own script averages over energy, so counts and shares are approximate.", "A shell's centre is the mean energy of the middle 80% of its filled states, over all its element's atoms, and its marks are the means around their 10% and 90% points. Its count includes its share of the bonds, so a formally empty shell has one too.", "Energies are from the Fermi level, and states are counted down to −17 eV. A shell may have gaps between its marks, so its centre is a mean and needn't be a level. Weight in a distant band can pull a mark far out, and the centre too.", "Densities of states are of both spins, and are converged to about 5%, except beside narrow peaks and in dips. Those at the Fermi level are averaged over about 0.1 eV, so beside a steep edge they take in its tail.", "The rest of the states lies in shells that aren't named, such as most elements' outer s, or in no orbital, as between the atoms. Most metals' empty p shells aren't projected on, so their neighbours' counts and shares take in part of that weight.", "These states are calculated without spin–orbit coupling, which would split Se 4p."], "caution": "The crystal's structure or ground state is in some doubt; see the notes after the results.", "structure": {"cell": {"a": 3.476, "c": 5.932}, "sites": [["Ti", "1a", 0, 0, 0], ["Se", "1b", "1/3", "2/3", 0.268], ["S", "1c", "2/3", "1/3", 0.7752]], "relaxed_in": "r²SCAN+rVV10", "starting_structure": "a calculated one from the Materials Project"}, "values": {"filled_shells": {"Ti 3d": {"electrons_per_atom": 2.6, "centre_eV": -3.29, "lower_mark_eV": null, "upper_mark_eV": -1.4}, "Se 4p": {"electrons_per_atom": 4.4, "centre_eV": -2.88, "lower_mark_eV": -4.9, "upper_mark_eV": -1.3}, "S 3p": {"electrons_per_atom": 4.6, "centre_eV": -3.49, "lower_mark_eV": -5.0, "upper_mark_eV": -1.6}}, "states_at_the_fermi_level_per_eV_per_atom": 0.11, "mean_states_per_eV_per_atom_in_ranges_from_the_fermi_level": {"−1.5 to 0 eV": 0.29, "−0.3 to 0 eV": 0.061, "0 to 0.3 eV": 0.32, "0 to 1.5 eV": 0.89}, "shares_at_the_fermi_level_percent": {"Ti 3d": 67, "S 3p": 15, "Se 4p": 14, "the rest": 4}, "states_at_the_fermi_level_per_eV_per_atom_of_its_element": {"Ti 3d": 0.22, "Se 4p": 0.045, "S 3p": 0.049}}, "ground_state": {"method": "r²SCAN+rVV10", "program": "our DFT code", "energy_above_hull_meV_per_atom": 0, "magnetic_order": "none"}, "notes_on_the_results": {"notes": ["Part of Ti 3d lies far down, among the s bands, which pull its lower mark down to −7.9 eV, so that isn't given as a value.", "Within 1.5 eV of the Fermi level the density of states, per eV and atom and averaged over about 0.1 eV, is highest (2.49) at +1.45 eV. Within 1.5 eV of the Fermi level it is lowest (0.059) at −0.10 eV.", "The remaining notes are on the crystal's structure and ground state.", "The ground state's bands, in r²SCAN+rVV10, touch or overlap only slightly, and that functional can close a real gap."]}, "run_times": {"this_property": ["Our DFT code, r²SCAN+rVV10 single point with density of states (3 atoms, 864 k-points, 5,324-point k-mesh for the density of states): 33 s on 4 vCPUs (AMD EPYC)."]}}